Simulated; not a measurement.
{"formula": "SmTl", "space_group": "Pm-3m", "property": "phonon spectrum", "method": {"name": "harmonic phonons by finite displacements in r²SCAN", "program": "Our DFT code for the forces and phonopy 4.13 for the interpolation, with our own scripts for the force constants and sums", "known_error": "In our tests on crystals that r²SCAN makes metals without moments, the entropy at 298 K was typically 2% from the measured one and at worst 13% too low (13 crystals), the highest optical frequency at Γ, without any longitudinal shift, typically 4% and at worst 14% (14), and the zone's boundary wasn't tested."}, "notes": ["The force constants are from frozen waves at 6 distinct wavevectors, on a superlattice that is at least 13 Å across.", "The electrons are smeared by 0.15 eV, which weakens any anomaly that comes from the Fermi surface.", "The sums over the modes are given whether or not the crystal survives to each temperature, and leave out anharmonicity, thermal expansion and the electrons' part.", "The sums also lack the part of the 4f electrons that are held in the core.", "The k-points can move a metal's low modes far: in our tests a denser mesh raised one by half in one metal, and made a large imaginary one real in another.", "An instability that the Fermi surface causes between the calculated wavevectors could be missed, as could a weak one to a uniform strain.", "The Debye temperature is that of a Debye spectrum with the same mean frequency, and can lie far from the usual one, which rests on the sound waves.", "The dispersion's lines are in the reciprocal axes of the conventional cell, and run from Γ up to the wave that doubles the primitive cell. A point with * is interpolated, which is least sure for the lowest branches, and can make a real mode imaginary.", "The vibrations are calculated without spin–orbit coupling, which can shift them with such heavy atoms.", "Our tests of these vibrations against measurement had no crystal with a partly filled 4f shell in the core.", "The remaining notes are on the crystal's structure and ground state.", "Sm is calculated as trivalent, with its 4f electrons held in the core, so their moment and levels are left out. Its PAW file is pslibrary's, regenerated with an added f projector that was set by agreement with VASP.", "The ground state's values with spin–orbit coupling are our DFT code's without it, plus the changes that VASP finds in r²SCAN, since our DFT code can't add it with our PAW files that hold 4f electrons in the core."], "values": {"has_imaginary_modes": false, "highest_frequency_cm-1": 136, "optical_frequencies_at_gamma_cm-1": [79, 79, 79], "frequencies_at_zone_boundary_cm-1": {"M": [36, 36, 52, 58, 136, 136], "X": [53, 53, 71, 71, 82, 113], "R": [83, 83, 83, 107, 107, 107]}, "dispersion_cm-1": {"(ζ, 0, 0)": {"ζ = 0": [0, 0, 0, 79, 79, 79], "ζ = 1/8*": [20, 20, 25, 78, 78, 86], "ζ = 1/4*": [37, 37, 51, 76, 76, 100], "ζ = 3/8*": [48, 48, 72, 73, 73, 110], "ζ = 1/2": [53, 53, 71, 71, 82, 113]}, "(ζ, ζ, 0)": {"ζ = 0": [0, 0, 0, 79, 79, 79], "ζ = 1/8*": [10, 27, 44, 77, 80, 90], "ζ = 1/4": [20, 44, 68, 70, 92, 112], "ζ = 3/8*": [31, 51, 53, 59, 123, 129], "ζ = 1/2": [36, 36, 52, 58, 136, 136]}, "(ζ, ζ, ζ)": {"ζ = 0": [0, 0, 0, 79, 79, 79], "ζ = 1/8*": [21, 21, 56, 74, 89, 89], "ζ = 1/4*": [38, 38, 53, 103, 105, 105], "ζ = 3/8*": [54, 64, 64, 110, 110, 119], "ζ = 1/2": [83, 83, 83, 107, 107, 107]}}, "density_of_states": {"bin_width_cm-1": 10, "percent_of_modes": [0, 1, 3, 10, 14, 14, 10, 9, 6, 5, 6, 9, 10, 2]}, "mean_frequency_cm-1": 74, "mean_frequency_by_element_cm-1": {"Sm": 85, "Tl": 62}, "debye_temperature_of_the_mean_frequency_K": 141, "widest_gap_cm-1": 0, "zero_point_energy_meV_per_atom": 13.7, "vibrational_free_energy_meV_per_atom": {"50 K": 11, "100 K": 0, "200 K": -37, "298 K": -87, "600 K": -285, "1000 K": -607}, "vibrational_entropy_J_per_K_mol_atoms": {"50 K": 13.4, "100 K": 27.4, "200 K": 43.7, "298 K": 53.5, "600 K": 70.8, "1000 K": 83.5}, "isochoric_heat_capacity_J_per_K_mol_atoms": {"50 K": 17.2, "100 K": 22.4, "200 K": 24.3, "298 K": 24.6, "600 K": 24.9, "1000 K": 24.9}, "isochoric_specific_heat_at_298_K_J_per_g_K": 0.139, "mean_on_site_force_constant_N_per_m": {"Sm": 73, "Tl": 56}, "rms_displacement_along_one_axis_at_298_K_Å": {"Sm": 0.119, "Tl": 0.132}, "rms_displacement_along_one_axis_at_0_K_Å": {"Sm": 0.04, "Tl": 0.04}}, "structure": {"cell": {"a": 3.835}, "sites": [["Sm", "1a", 0, 0, 0], ["Tl", "1b", 0.5, 0.5, 0.5]], "relaxed_in": "r²SCAN", "starting_structure": "a measured one from the Crystallography Open Database"}, "ground_state": {"method": "r²SCAN", "program": "our DFT code", "energy_above_hull_meV_per_atom": 0, "magnetic_order_without_4f_moments": "none"}, "notes_on_the_results": {"notes": ["The zone's boundary is listed only where a wave doubles the cell. The softest mode there has 70% of its kinetic energy on Tl and 30% on Sm. Tl moves furthest.", "The spectrum has no gap wider than 6 cm⁻¹."]}, "run_times": {"this_property": ["Our DFT code, r²SCAN single point (2 atoms, 4,000 k-points): 13 s on 4 vCPUs (Intel Xeon).", "Our DFT code, r²SCAN single point, 7 runs: from 29 s (4 atoms, 2,000 k-points) to 3.1 min (8 atoms, 1,000 k-points) on 16 vCPUs (Intel Xeon), summing to 9.6 min.", "phonopy, phonon spectrum and thermal properties from given force constants (2 atoms): 1 s on 4 vCPUs (AMD EPYC).", "phonopy, phonon density of states from given force constants (2 atoms): 2 s on 4 vCPUs (AMD EPYC).", "phonopy, phonon dispersion from given force constants (2 atoms): 1 s on 4 vCPUs (AMD EPYC).", "Together these used 2.6 vCPU-hours."]}}